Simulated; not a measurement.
{"material": "β-Al₀.₇₅Ga₁.₂₅O₃/β-Al₁.₅Ga₀.₅O₃ on β-Al₁.₅Ga₀.₅O₃(−201)", "family": "junctions of β-Ga₂O₃'s alloys", "design": {"substrate": "beta-Al1.5Ga0.5O3", "face": "-201", "first": "beta-Al0.75Ga1.25O3", "second": "beta-Al1.5Ga0.5O3"}, "junction": "β-Al₀.₇₅Ga₁.₂₅O₃/β-Al₁.₅Ga₀.₅O₃ on β-Al₁.₅Ga₀.₅O₃(−201)", "structure": "β-gallia", "substrate": "β-Al₁.₅Ga₀.₅O₃", "face": "(−201)", "method": {"program": "dft", "version": "0.2.0 for most permittivities and relaxations of superlattices", "settings": "PAW at 520 eV. Each layer is relaxed in r²SCAN as a strained bulk crystal. Its band edges are those of a dielectric-dependent hybrid, which is PBE0 with its share of exact exchange set once to the inverse of the layer's electronic permittivity in r²SCAN. r²SCAN adds the shifts from a finer k-mesh and from spin–orbit coupling. The potentials at the atoms of an r²SCAN superlattice line up the two layers, whose middles are held while the interfaces relax, and the barriers are the mean of its two interfaces'."}, "check_against_measurements": {"summary": "The barrier for electrons was compared with 10 measured junctions of β-(Al,Ga)₂O₃ on β-Ga₂O₃ (Bhuiyan et al., 2020, 2021 and 2023; Wakabayashi et al., 2018), each a valence offset from photoemission plus measured gaps, with up to 52% Al, which was rounded to eighths. Its mean error was 0.07 eV in a value and 0.12 eV in a change between two junctions, but nine of the ten come from one laboratory and are uncertain by 0.15 to 0.2 eV, and four are on (100), which isn't offered here since its calculated value depends by up to 0.2 eV on where the alloy's cell is cut. The barrier for holes, on which the type of alignment rests, failed its check, and the face's effect, alloys with In or more Al, other substrates and the gaps are unchecked.", "properties": {"barrier for electrons": {"bar": "met", "least_change_taken_as_resolved": "0.2 eV"}}, "failed": {"barrier for holes": "an error in a change of 0.133 eV, against a bar of 0.06 and 0.125 for predicting no change"}}, "warnings": "An alloy is one small ordered cell, the interfaces are undoped, and the atoms don't vibrate. Whether a layer could be grown, or would relax its strain, separate or take another structure, is untested.", "definitions": "The barrier for electrons is the second layer's conduction edge less the first's, and that for holes is the first's valence edge less the second's. Of the four methods, the last is the result, and the only one that the check against measurements speaks of. The substrate only sets the lattice in the plane. Strain is positive under tension, against a lattice that in an alloy is interpolated linearly between calculated ones.", "barriers_from_the_first_layer_into_the_second_eV": {"r²SCAN": {"electrons": 0.635, "holes": 0.045}, "HSE06": {"electrons": 0.593, "holes": 0.064}, "dielectric-dependent hybrid": {"electrons": 0.693, "holes": 0.248}, "that hybrid with spin–orbit coupling": {"electrons": 0.693, "holes": 0.248}}, "calculated_alignment": "straddling (type I)", "layers": [{"material": "β-Al₀.₇₅Ga₁.₂₅O₃", "is_an_ordered_model_of_an_alloy": true, "strains_along_the_cell_vectors_in_the_plane_percent": [-1.41, -1.64], "principal_strains_in_the_plane_percent": [-1.64, -1.41], "strain_along_the_growth_percent": 0.96, "mean_bonds_A": {"Al–O": 1.92, "Ga–O": 1.974, "Ga–O in tetrahedra": 1.835}, "electronic_permittivity_r2scan": 3.43, "share_of_exact_exchange": 0.291, "orbitals_of_the_edges_r2scan": {"valence": {"O 2p": 0.982, "Ga 4p": 0.006}, "conduction": {"O 2s": 0.31, "O 2p": 0.054, "Al 3s": 0.124, "Ga 4s": 0.494, "Ga 4p": 0.016}}, "gap_eV": {"r²SCAN": 3.772, "HSE06": 4.927, "dielectric-dependent hybrid": 6.102, "that hybrid with spin–orbit coupling": 6.102}, "structure_before_relaxing_A": {"symbols": ["O", "O", "O", "O", "O", "O", "O", "O", "O", "O", "O", "O", "Al", "Al", "Al", "Ga", "Ga", "Ga", "Ga", "Ga"], "cell": [[14.325153, 0.0, 0.0], [0.0, 2.942, 0.0], [3.416664, 0.0, 4.675892]], "positions": [[3.219668, 0.0, 1.014669], [10.382244, 1.471, 1.014669], [12.713169, 0.0, 1.028696], [5.550592, 1.471, 1.028696], [8.010692, 0.0, 1.239112], [15.173269, 1.471, 1.239112], [9.731125, 0.0, 3.436781], [2.568549, 1.471, 3.436781], [5.028648, 0.0, 3.647196], [12.191225, 1.471, 3.647196], [14.52215, 0.0, 3.661224], [7.359573, 1.471, 3.661224], [4.891052, 0.0, 0.028055], [12.053629, 1.471, 0.028055], [12.850765, 0.0, 4.647837], [5.688189, 1.471, 4.647837], [14.351305, 0.0, 1.800219], [7.188729, 1.471, 1.800219], [3.390512, 0.0, 2.875674], [10.553089, 1.471, 2.875674]]}, "structure_after_relaxing_A": {"symbols": ["O", "O", "O", "O", "O", "O", "O", "O", "O", "O", "O", "O", "Al", "Al", "Al", "Ga", "Ga", "Ga", "Ga", "Ga"], "cell": [[14.325153, 0.0, 0.0], [0.0, 2.942, 0.0], [3.360144, 0.0, 4.677621]], "positions": [[3.253068, 0.0, 0.998596], [10.368776, 1.471, 0.986817], [12.644967, 0.0, 1.00604], [5.544346, 1.471, 0.976697], [8.051871, 0.0, 1.198285], [15.149011, 1.471, 1.250928], [9.674081, 0.0, 3.464558], [2.461155, 1.471, 3.488268], [4.995505, 0.0, 3.605651], [12.189896, 1.471, 3.675974], [14.464331, 0.0, 3.712685], [7.370862, 1.471, 3.673011], [4.917074, 0.0, -0.001259], [12.022652, 1.471, 0.016903], [12.804476, 0.0, 4.679324], [5.629128, 1.471, 4.66467], [14.256116, 0.0, 1.859696], [7.163751, 1.471, 1.817841], [3.334541, 0.0, 2.853509], [10.557371, 1.471, 2.84802]]}}, {"material": "β-Al₁.₅Ga₀.₅O₃", "is_an_ordered_model_of_an_alloy": true, "strains_along_the_cell_vectors_in_the_plane_percent": [0.0, 0.0], "principal_strains_in_the_plane_percent": [0.0, 0.0], "strain_along_the_growth_percent": -0.07, "mean_bonds_A": {"Al–O": 1.928, "Al–O in tetrahedra": 1.771, "Ga–O in tetrahedra": 1.837}, "electronic_permittivity_r2scan": 3.16, "share_of_exact_exchange": 0.317, "orbitals_of_the_edges_r2scan": {"valence": {"O 2p": 0.98, "Al 3p": 0.01}, "conduction": {"O 2s": 0.3, "O 2p": 0.085, "Al 3s": 0.257, "Al 3p": 0.016, "Ga 4s": 0.339}}, "gap_eV": {"r²SCAN": 4.451, "HSE06": 5.583, "dielectric-dependent hybrid": 7.043, "that hybrid with spin–orbit coupling": 7.043}, "structure_before_relaxing_A": {"symbols": ["O", "O", "O", "O", "O", "O", "O", "O", "O", "O", "O", "O", "Al", "Al", "Al", "Al", "Al", "Ga", "Al", "Ga"], "cell": [[14.325153, 0.0, 0.0], [0.0, 2.942, 0.0], [3.343891, 0.0, 4.57529]], "positions": [[3.203876, 0.0, 0.992838], [10.366453, 1.471, 0.992838], [12.697159, 0.0, 1.006564], [5.534582, 1.471, 1.006564], [7.991407, 0.0, 1.212452], [15.153984, 1.471, 1.212452], [9.677637, 0.0, 3.362838], [2.515061, 1.471, 3.362838], [4.971885, 0.0, 3.568726], [12.134462, 1.471, 3.568726], [14.465169, 0.0, 3.582452], [7.302592, 1.471, 3.582452], [4.890615, 0.0, 0.027452], [12.053192, 1.471, 0.027452], [12.778429, 0.0, 4.547839], [5.615852, 1.471, 4.547839], [14.323288, 0.0, 1.761487], [7.160711, 1.471, 1.761487], [3.345757, 0.0, 2.813804], [10.508333, 1.471, 2.813804]]}, "structure_after_relaxing_A": {"symbols": ["O", "O", "O", "O", "O", "O", "O", "O", "O", "O", "O", "O", "Al", "Al", "Al", "Al", "Al", "Ga", "Al", "Ga"], "cell": [[14.325153, 0.0, 0.0], [0.0, 2.942, 0.0], [3.348501, 0.0, 4.571958]], "positions": [[3.188317, -0.0, 1.02636], [10.414998, 1.471, 0.946101], [12.755932, 0.0, 0.943099], [5.495073, 1.471, 0.998273], [8.058493, 0.0, 1.163634], [15.134179, 1.471, 1.226789], [9.615161, -0.0, 3.408324], [2.539475, 1.471, 3.345169], [4.917722, -0.0, 3.628859], [12.178581, 1.471, 3.573685], [14.485337, 0.0, 3.545599], [7.258656, 1.471, 3.625858], [4.839813, -0.0, 0.031655], [12.090668, 1.471, -0.023283], [12.83384, 0.0, 4.540303], [5.582986, 1.471, 4.595241], [14.320779, -0.0, 1.751688], [7.15176, 1.471, 1.763089], [3.352875, 0.0, 2.82027], [10.521894, 1.471, 2.808869]]}}], "superlattice": {"thicknesses_A": {"β-Al₀.₇₅Ga₁.₂₅O₃": 14.0, "β-Al₁.₅Ga₀.₅O₃": 13.7}, "atoms_held": [1, 4, 7, 10, 13, 16, 19, 22, 25, 28, 31, 34, 37, 40, 43, 46, 49, 52, 55, 58, 61, 64, 67, 70, 73, 76, 79, 82, 85, 88, 91, 94, 97, 100, 103, 106, 109, 112, 115, 118], "structure_before_relaxing_A": {"symbols": ["O", "O", "O", "O", "O", "O", "O", "O", "O", "O", "O", "O", "O", "O", "O", "O", "O", "O", "O", "O", "O", "O", "O", "O", "O", "O", "O", "O", "O", "O", "O", "O", "O", "O", "O", "O", "Al", "Al", "Al", "Al", "Al", "Al", "Al", "Al", "Al", "Ga", "Ga", "Ga", "Ga", "Ga", "Ga", "Ga", "Ga", "Ga", "Ga", "Ga", "Ga", "Ga", "Ga", "Ga", "O", "O", "O", "O", "O", "O", "O", "O", "O", "O", "O", "O", "O", "O", "O", "O", "O", "O", "O", "O", "O", "O", "O", "O", "O", "O", "O", "O", "O", "O", "O", "O", "O", "O", "O", "O", "Al", "Al", "Al", "Al", "Al", "Al", "Al", "Al", "Al", "Al", "Al", "Al", "Al", "Al", "Al", "Ga", "Ga", "Ga", "Al", "Al", "Al", "Ga", "Ga", "Ga"], "cell": [[14.325153, 0.0, 0.0], [0.0, 2.942, 0.0], [5.800782, 0.0, 27.748737]], "positions": [[3.253068, 0.0, 0.998596], [6.613212, 0.0, 5.676217], [9.973356, 0.0, 10.353838], [10.368776, 1.471, 0.986817], [13.72892, 1.471, 5.664438], [2.763911, 1.471, 10.342059], [12.644967, 0.0, 1.00604], [1.679958, 0.0, 5.683661], [5.040102, 0.0, 10.361282], [5.544346, 1.471, 0.976697], [8.90449, 1.471, 5.654318], [12.264634, 1.471, 10.331939], [8.051871, 0.0, 1.198285], [11.412015, 0.0, 5.875906], [14.772159, 0.0, 10.553527], [0.823858, 1.471, 1.250928], [4.184002, 1.471, 5.928549], [7.544146, 1.471, 10.60617], [9.674081, 0.0, 3.464558], [13.034225, 0.0, 8.142179], [16.394369, 0.0, 12.8198], [2.461155, 1.471, 3.488268], [5.821299, 1.471, 8.165889], [9.181443, 1.471, 12.84351], [4.995505, 0.0, 3.605651], [8.355649, 0.0, 8.283272], [11.715793, 0.0, 12.960893], [12.189896, 1.471, 3.675974], [15.55004, 1.471, 8.353595], [4.585031, 1.471, 13.031216], [14.464331, 0.0, 3.712685], [3.499322, 0.0, 8.390306], [6.859466, 0.0, 13.067927], [7.370862, 1.471, 3.673011], [10.731006, 1.471, 8.350632], [14.09115, 1.471, 13.028253], [10.717856, 0.0, 27.747478], [8.277218, 0.0, 4.676362], [11.637362, 0.0, 9.353983], [12.022652, 1.471, 0.016903], [1.057643, 1.471, 4.694524], [4.417787, 1.471, 9.372145], [12.804476, 0.0, 4.679324], [16.16462, 0.0, 9.356945], [5.199611, 0.0, 14.034566], [5.629128, 1.471, 4.66467], [8.989272, 1.471, 9.342291], [12.349416, 1.471, 14.019912], [14.256116, 0.0, 1.859696], [3.291107, 0.0, 6.537317], [6.651251, 0.0, 11.214938], [7.163751, 1.471, 1.817841], [10.523895, 1.471, 6.495462], [13.884039, 1.471, 11.173083], [3.334541, 0.0, 2.853509], [6.694685, 0.0, 7.53113], [10.054829, 0.0, 12.208751], [10.557371, 1.471, 2.84802], [13.917515, 1.471, 7.525641], [2.952506, 1.471, 12.203262], [13.268749, 0.0, 15.059223], [16.61725, 0.0, 19.631181], [5.640598, 0.0, 24.203139], [6.170277, 1.471, 14.978964], [9.518778, 1.471, 19.550922], [12.867279, 1.471, 24.12288], [8.511211, 0.0, 14.975962], [11.859712, 0.0, 19.54792], [15.208213, 0.0, 24.119878], [15.575505, 1.471, 15.031136], [4.598853, 1.471, 19.603094], [7.947354, 1.471, 24.175052], [3.813772, 0.0, 15.196497], [7.162273, 0.0, 19.768455], [10.510774, 0.0, 24.340413], [10.889458, 1.471, 15.259652], [14.237959, 1.471, 19.83161], [17.58646, 1.471, 24.403568], [5.37044, 0.0, 17.441187], [8.718941, 0.0, 22.013145], [12.067442, 0.0, 26.585103], [12.619907, 1.471, 17.378032], [15.968408, 1.471, 21.94999], [19.316909, 1.471, 26.521948], [14.998154, 0.0, 17.661722], [18.346655, 0.0, 22.23368], [7.370003, 0.0, 26.805638], [7.93386, 1.471, 17.606548], [11.282361, 1.471, 22.178506], [14.630862, 1.471, 26.750464], [10.240616, 0.0, 17.578462], [13.589117, 0.0, 22.15042], [16.937618, 0.0, 26.722378], [17.339088, 1.471, 17.658721], [6.362436, 1.471, 22.230679], [9.710937, 1.471, 26.802637], [14.920245, 0.0, 14.064518], [3.943593, 0.0, 18.636476], [7.292094, 0.0, 23.208434], [7.845947, 1.471, 14.00958], [11.194448, 1.471, 18.581538], [14.542949, 1.471, 23.153496], [8.589119, 0.0, 18.573166], [11.93762, 0.0, 23.145124], [15.286121, 0.0, 27.717082], [15.663418, 1.471, 18.628104], [19.011919, 1.471, 23.200062], [2.234485, 1.471, 0.023283], [10.076058, 0.0, 15.784551], [13.424559, 0.0, 20.356509], [16.77306, 0.0, 24.928467], [17.232192, 1.471, 15.795952], [6.25554, 1.471, 20.36791], [9.604041, 1.471, 24.939868], [13.433307, 0.0, 16.853133], [16.781808, 0.0, 21.425091], [5.805156, 0.0, 25.997049], [6.277173, 1.471, 16.841732], [9.625674, 1.471, 21.41369], [12.974175, 1.471, 25.985648]]}, "structure_after_relaxing_A": {"symbols": ["O", "O", "O", "O", "O", "O", "O", "O", "O", "O", "O", "O", "O", "O", "O", "O", "O", "O", "O", "O", "O", "O", "O", "O", "O", "O", "O", "O", "O", "O", "O", "O", "O", "O", "O", "O", "Al", "Al", "Al", "Al", "Al", "Al", "Al", "Al", "Al", "Ga", "Ga", "Ga", "Ga", "Ga", "Ga", "Ga", "Ga", "Ga", "Ga", "Ga", "Ga", "Ga", "Ga", "Ga", "O", "O", "O", "O", "O", "O", "O", "O", "O", "O", "O", "O", "O", "O", "O", "O", "O", "O", "O", "O", "O", "O", "O", "O", "O", "O", "O", "O", "O", "O", "O", "O", "O", "O", "O", "O", "Al", "Al", "Al", "Al", "Al", "Al", "Al", "Al", "Al", "Al", "Al", "Al", "Al", "Al", "Al", "Ga", "Ga", "Ga", "Al", "Al", "Al", "Ga", "Ga", "Ga"], "cell": [[14.325153, 0.0, 0.0], [0.0, 2.942, 0.0], [5.800782, 0.0, 27.748737]], "positions": [[3.191485, -0.0, 0.991899], [6.613212, 0.0, 5.676217], [9.977088, -0.0, 10.346197], [10.401154, 1.471, 0.971532], [13.72892, 1.471, 5.664438], [2.761297, 1.471, 10.340406], [12.687656, -0.0, 0.973443], [1.679958, 0.0, 5.683661], [5.038436, -0.0, 10.360374], [5.51434, 1.471, 1.008427], [8.90449, 1.471, 5.654318], [12.259948, 1.471, 10.333491], [8.055211, -0.0, 1.194974], [11.412015, 0.0, 5.875906], [14.770638, 0.0, 10.557403], [0.876662, 1.471, 1.247141], [4.184002, 1.471, 5.928549], [7.541044, 1.471, 10.592651], [9.674244, -0.0, 3.454651], [13.034225, 0.0, 8.142179], [16.38961, 0.0, 12.820632], [2.464402, 1.471, 3.497645], [5.821299, 1.471, 8.165889], [9.185727, 1.471, 12.807919], [4.989013, -0.0, 3.603265], [8.355649, 0.0, 8.283272], [11.716293, 0.0, 12.98271], [12.189147, 1.471, 3.67357], [15.55004, 1.471, 8.353595], [4.588338, 1.471, 13.012395], [14.465716, -0.0, 3.704575], [3.499322, 0.0, 8.390306], [6.870893, -0.0, 13.054872], [7.370155, 1.471, 3.671438], [10.731006, 1.471, 8.350632], [14.078676, 1.471, 13.030245], [10.66502, 0.0, 27.791823], [8.277218, 0.0, 4.676362], [11.63474, -0.0, 9.348693], [12.06274, 1.471, -0.015885], [1.057643, 1.471, 4.694524], [4.418394, 1.471, 9.370028], [12.804872, -0.0, 4.673689], [16.16462, 0.0, 9.356945], [5.216152, -0.0, 14.003503], [5.625313, 1.471, 4.661125], [8.989272, 1.471, 9.342291], [12.341555, 1.471, 14.048175], [14.296466, -0.0, 1.843355], [3.291107, 0.0, 6.537317], [6.654821, -0.0, 11.204684], [7.160526, 1.471, 1.81574], [10.523895, 1.471, 6.495462], [13.878254, 1.471, 11.172194], [3.325667, -0.0, 2.848025], [6.694685, 0.0, 7.53113], [10.069411, -0.0, 12.197116], [10.561187, 1.471, 2.840389], [13.917515, 1.471, 7.525641], [2.947856, 1.471, 12.198294], [13.333735, 0.0, 15.065099], [16.61725, 0.0, 19.631181], [5.638171, 0.0, 24.211374], [6.139972, 1.471, 14.994352], [9.518778, 1.471, 19.550922], [12.870173, 1.471, 24.124278], [8.470388, 0.0, 15.005565], [11.859712, 0.0, 19.54792], [15.209089, 0.0, 24.121812], [15.607758, 1.471, 14.997723], [4.598853, 1.471, 19.603094], [7.952808, 1.471, 24.173514], [3.812925, 0.0, 15.200299], [7.162273, 0.0, 19.768455], [10.513114, -0.0, 24.336002], [10.835763, 1.471, 15.263027], [14.237959, 1.471, 19.83161], [17.587196, 1.471, 24.413198], [5.369864, 0.0, 17.4507], [8.718941, 0.0, 22.013145], [12.074912, -0.0, 26.583096], [12.617275, 1.471, 17.367829], [15.968408, 1.471, 21.94999], [19.311533, 1.471, 26.55194], [15.003191, 0.0, 17.665012], [18.346655, 0.0, 22.23368], [7.372249, -0.0, 26.790022], [7.934311, 1.471, 17.609712], [11.282361, 1.471, 22.178506], [14.629651, 1.471, 26.769885], [10.239051, 0.0, 17.586205], [13.589117, 0.0, 22.15042], [16.928568, 0.0, 26.734396], [17.339511, 1.471, 17.660117], [6.362436, 1.471, 22.230679], [9.725473, 1.471, 26.799183], [14.975926, -0.0, 14.017899], [3.943593, 0.0, 18.636476], [7.294872, 0.0, 23.213889], [7.807708, 1.471, 14.040094], [11.194448, 1.471, 18.581538], [14.542268, 1.471, 23.155612], [8.588274, 0.0, 18.579361], [11.93762, 0.0, 23.145124], [15.271342, 0.0, 27.749502], [15.667282, 1.471, 18.631937], [19.011919, 1.471, 23.200062], [2.246293, 1.471, -9e-06], [10.03612, 0.0, 15.800254], [13.424559, 0.0, 20.356509], [16.769768, 0.0, 24.938307], [17.237701, 1.471, 15.797894], [6.25554, 1.471, 20.36791], [9.610966, 1.471, 24.940141], [13.442451, 0.0, 16.857603], [16.781808, 0.0, 21.425091], [5.795394, 0.0, 26.009087], [6.273784, 1.471, 16.850061], [9.625674, 1.471, 21.41369], [12.981362, 1.471, 25.989955]]}}, "run_times": ["r²SCAN relaxation of a strained layer in the DFT code, 2 runs (20 atoms): 25 to 26 s each on 16 vCPUs (AMD EPYC, Intel Xeon).", "r²SCAN bands and permittivity of a strained layer in the DFT code, 2 runs (20 atoms): 68 to 74 s each on 16 vCPUs (AMD EPYC, Intel Xeon).", "r²SCAN, HSE06, dielectric-dependent hybrid and spin–orbit levels of a strained layer in the DFT code, 2 runs (20 atoms): 62 to 84 s each on 16 vCPUs (AMD EPYC).", "r²SCAN relaxation of the superlattice (120 atoms): 108 s on 16 vCPUs (Intel Xeon)."]}